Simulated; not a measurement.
{"formula": "GdVO4", "space_group": "P4/nbm", "property": "relaxed structure and formation energy", "method": {"name": "r²SCAN", "program": "dft", "known_error": "On oxides and halides in our tests, it missed measured formation enthalpies by 0.07 eV per atom and volumes by 1% on average. Its competing phases and elements may have used any of our builds. Put on one zero, their energies agreed within 0.13 meV per atom in nine of ten, but about one magnetic run in fifty ended in another state."}, "notes": ["A learned potential took the relaxation's first steps, and DFT finished it. No distortion of lower symmetry was looked for, except any that an order of spins or orbitals brings, so the crystal may be unstable against one.", "The hull is built from a list of measured and predicted phases of these elements, in the same method. Most of those were relaxed by a learned potential and then loosely by DFT, which in a few left the potential's cell as it was.", "In our tests the cohesive energies of 22 transition metals missed by 0.4 eV per atom on average, and a compound carries its elements' errors in proportion.", "The formation energy is relative to ferromagnetic hcp Gd, bcc V and O₂ molecules.", "The gap in r²SCAN is typically 20 to 30% too narrow, by our tests.", "r²SCAN can choose the wrong magnetic order, or give one to a crystal that really has none."], "structure": {"origin_choice": 2, "cell": {"a": 5.521, "c": 4.753}, "sites": [["Gd", "2a", 0.25, 0.25, 0], ["V", "2d", 0.75, 0.25, 0.5], ["O", "8m", 0.0815, 0.9185, 0.2641]], "relaxed_in": "r²SCAN", "before_relaxation": {"source": "a calculated one from the Open Quantum Materials Database", "space_group": "P2/c", "cell": {"a": 4.961, "b": 5.378, "c": 5.237, "beta": 97.32}, "sites": [["Gd", "2e", 0, 0.2454, 0.25], ["V", "2f", 0.5, 0.6887, 0.25], ["O", "4g", 0.2614, 0.0972, 0.6139], ["O", "4g", 0.2702, 0.4323, 0.9832]]}}, "values": {"formation_energy_eV_per_atom": -3.176, "energy_above_hull_meV_per_atom": 75, "cohesive_energy_eV_per_atom": 6.52, "band_gap_eV": 2.67, "gap_is_direct": false, "least_direct_gap_eV": 2.68, "density_g_per_cm3": 6.24, "volume_Å3_per_atom": 12.07, "magnetic_order": "antiferromagnetic", "kind_of_order_is_decided_in_this_method": true, "net_moment_μB_per_formula_unit": 0.0, "dimensions_of_bonding": 3, "is_polar": false, "nearest_neighbours_Å": {"V–O": 1.73, "Gd–O": 2.41}, "neighbours": {"Gd": "8 O at 2.41 Å [GdO₈ square antiprism]", "V": "4 O at 1.73 Å [VO₄ tetrahedron, angles 99 to 115°]", "O": "1 V at 1.73 Å and 2 Gd at 2.41 Å"}, "shortest_distances_of_other_pairs_Å": {"Gd–V": 3.64, "Gd–Gd": 3.9, "V–V": 3.9}, "lowest_mixture_of_other_formulas": [{"formula": "Gd5V2O12", "space_group": "C2", "share_of_atoms": 0.633, "formation_energy_eV_per_atom": -3.429, "structure_is_by_analogy": true}, {"formula": "V2O5", "space_group": "P4/n", "share_of_atoms": 0.35, "formation_energy_eV_per_atom": -2.478, "structure_is_from": "our own calculations"}, {"formula": "O2", "space_group": "C2/m", "share_of_atoms": 0.017, "formation_energy_eV_per_atom": -0.028, "structure_is_from": "the Materials Project"}], "energy_above_that_mixture_meV_per_atom": -137}, "measured": ["Measured on GdVO4 (zircon, I41/amd): density 5.48 g/cm³ (single crystal).", "Measured on GdVO4 (I41/amd): density 5.47 g/cm³ (single crystal).", "Measured on GdVO4 (I41/amd): volume 13.63 Å³/atom (diffraction).", "Measured on GdVO4 (I41/amd): volume 13.86 Å³/atom (293 K, diffraction)."], "notes_on_the_results": {"notes": ["The crystal's relaxation began in space group P2/c with 12 atoms in the primitive cell, and ended within 0.03 Å of the higher symmetry of space group P4/nbm.", "Through its 8 O, Gd shares edges with 4 Gd, and corners with 8 V. Through its 4 O, V shares corners with 8 Gd.", "The crystal lies 75 meV per atom above another structure of this formula, a measured one (COD 1527824) in space group I4_1/amd. That structure has a formation energy of −3.251 eV per atom and 13.7 Å³ per atom, and is listed with 12 atoms in its primitive cell. On its own mesh of k-points, that structure's gap is 3.4 eV in r²SCAN (a full calculation may find another magnetic order, and a gap that differs by about 1 eV).", "The V₂O₅ in the mixture lies 12 meV per atom below a measured form, which is in space group Pmmn (COD 2020756).", "The band gap is indirect, from a point near k = (0, 0, 0.2) to Γ. At their nearest, the two edges' k-points lie 0.26 Å⁻¹ apart. The least direct gap lies at Γ. Here k is in the reciprocal axes of the conventional cell."]}, "run_times": {"relaxation_and_ground_state": ["The learned potential PET-OMat, first guess at the structure, which DFT may not use (12 atoms): 10 s on 4 vCPUs (AMD EPYC).", "r²SCAN single point, 17 runs (spin-polarised): from 7 s (12 atoms, 36 k-points, light settings) to 21 s (12 atoms, 126 k-points, light settings) on 4 vCPUs (AMD EPYC), summing to 3.7 min.", "r²SCAN single point, 3 runs (24 atoms, spin-polarised, light settings): from 9 s to 14 s (both of those: 63 k-points) on 16 vCPUs (AMD EPYC), summing to 34 s.", "r²SCAN relaxation, 8 runs (spin-polarised): from 13 s (12 atoms, 72 k-points, 8 steps) to 32 s (24 atoms, 128 k-points, 2 steps) on 16 vCPUs (AMD EPYC), summing to 2.5 min.", "r²SCAN single point with band energies, 2 runs (12 atoms, 250 k-points, spin-polarised): 18 s (bands at 15 k-points) and 27 s (bands at 133 k-points) on 16 vCPUs (AMD EPYC).", "Together these used 76 vCPU-minutes."]}}